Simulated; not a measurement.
{"formula": "Y2ReB6", "space_group": "Pbam", "property": "optical response and colour of a metal", "method": {"name": "r²SCAN", "program": "dft", "known_error": "In our tests on 21 metals, its reflectance near 633 nm missed the measured one by 4 percentage points in the median, but by 19 to 28 in copper, TiN and AuAl₂, and in an earlier test by 38 in VN."}, "notes": ["The spectrum is that of independent particles, without local fields or spin–orbit coupling. The free electrons' damping isn't calculated, but taken as 0.1 eV. The transitions between bands are smeared by 0.1 eV, and their lifetimes, which would smooth peaks and dips, are left out.", "A reflectance is a flat surface's at normal incidence, and the colour is that of its mirror reflection in daylight. They and ε are means over polarisations. The film is free-standing and has that mean ε, and the sunlight is AM1.5G. The sphere is far smaller than the wavelength, and a value for a range is a mean over photon energy.", "The lowest plasmon is taken as the first energy at which ε₁ rises through zero with an ε₂ under 2, or under 5 if that zero is sharp. The strongest peak of energy loss can lie far higher. Over 8 eV ε₁ often grazes zero, so the plasmon can be many eV wide, and another zero could have counted. Its energy hasn't been tested against measurement."], "values": {"unscreened_plasma_energy_of_free_electrons_eV": 2.33, "least_unscreened_plasma_energy_over_polarisations_eV": 1.26, "polarisation_of_plasmon_and_onset": "along c", "lowest_plasmon_eV": 18.97, "interband_onset_eV": null, "reflectance_percent": {"450 nm": 42, "550 nm": 41, "633 nm": 39, "650 nm": 39}, "permittivity_at_633_nm": {"ε1": 11, "ε2": 12}, "interband_ε2": {"0.5 eV": 20, "0.75 eV": 23, "1 eV": 19, "1.25 eV": 15, "1.5 eV": 12, "2 eV": 12, "3 eV": 13, "5 eV": 10}, "colour_CIELAB": {"L*": 70, "a*": -1, "b*": -1, "C*": 2}, "sunlight_absorbed_by_an_opaque_piece_percent": 57, "daylight_through_a_10_nm_film_percent": 32, "width_of_hyperbolic_range_eV": 0.0, "absorption_of_a_small_sphere_in_water_um2_per_um3": {"400 to 700 nm": 10, "700 to 1350 nm": 5.9}, "mean_interband_ε2_from_800_to_2500_nm": 18}, "structure": {"cell": {"a": 9.178, "b": 11.556, "c": 3.68}, "sites": [["Y", "4g", 0.0575, 0.1305, 0], ["Y", "4g", 0.1763, 0.4141, 0], ["Re", "4g", 0.1382, 0.6792, 0], ["B", "4h", 0.0174, 0.2883, 0.5], ["B", "4h", 0.0533, 0.5675, 0.5], ["B", "4h", 0.1001, 0.9719, 0.5], ["B", "4h", 0.1306, 0.8139, 0.5], ["B", "4h", 0.2089, 0.2347, 0.5], ["B", "4h", 0.2516, 0.082, 0.5]], "relaxed_in": "r²SCAN", "starting_structure": "a measured one from the Crystallography Open Database"}, "ground_state": {"method": "r²SCAN", "program": "dft", "energy_above_hull_meV_per_atom": 0, "magnetic_order": "none"}, "notes_on_the_results": {"notes": ["The free electrons' plasma energy is 2.33 eV (1.8 along a, 1.3 along b and 3.4 along c). The plasmon is given for light polarised along c, where the crystal conducts best. That polarisation's ε₁ first rises through zero at 0.71 eV, but with an ε₂ of 17 that is too damped to count as a plasmon. The lowest zero that is sharp, or has little loss, is the plasmon at 18.97 eV.", "For light polarised along c, the ε₂ of the transitions between bands is already over 1 at 0.3 eV, the lowest energy that is looked at, so no onset is given. A clear window, in which it stays under 1 just above the plasmon, is looked for only where the plasmon lies under 5 eV.", "At 633 nm, depending on the polarisation, it reflects 42% along a, 42% along b and 35% along c, a contrast of 7 points.", "The absorption of a small sphere of it in water has no strong, clear peak between 0.5 and 5 eV, but rises to 35 μm² per μm³ by 5 eV. The sphere's plasmon needs ε₁ near −3.5 and a small ε₂.", "From 7.22 eV to 8 eV, the highest that is looked at, ε₁ is negative for one polarisation and positive for another, and that is the widest of several such stretches. But to count as hyperbolic it has to be larger in size than ε₂ in both, and no such range is 0.05 eV wide. Within that stretch it comes nearest at 7.99 eV, where ε is 0.61 + 8.5i along a, 1.0 + 7.5i along b and −0.98 + 8.1i along c."]}, "run_times": {"this_property": ["r²SCAN single point with independent-particle optics (36 atoms, 162 k-points, 301 bands, k·p interpolation between the k-points): 1.8 min on 16 vCPUs (AMD EPYC)."]}}